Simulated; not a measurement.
{"formula": "Mg5Rh3", "space_group": "Cmmm", "property": "electric field gradients and quadrupole couplings", "method": {"name": "r²SCAN", "program": "dft", "known_error": "In our tests on 74 crystals, 83 quadrupole couplings of various elements lay typically 10% from the measured ones, and within 25% four times in five, though small ones can be far off."}, "notes": ["The gradients are for atoms at rest. Vzz is the tensor's principal value of largest size. A coupling is the size of eQVzz/h, for the isotope's tabulated quadrupole moment Q (Stone, IAEA, INDC(NDS)-0833, 2021). A site's number counts its element's sites in the structure's order."], "caution": "Some of these results are doubtful; see the notes after them.", "structure": {"cell": {"a": 6.579, "b": 8.713, "c": 4.406}, "sites": [["Mg", "2a", 0, 0, 0], ["Mg", "4e", 0.25, 0.25, 0], ["Mg", "4h", 0.2828, 0, 0.5], ["Rh", "2b", 0.5, 0, 0], ["Rh", "4j", 0, 0.2303, 0.5]], "relaxed_in": "r²SCAN", "starting_structure": "a calculated one from the Alexandria database"}, "values": {"sites": {"Mg1": {"Vzz_1e21_V_per_m2": 1.27, "asymmetry": 0.71, "Vzz_axis": "along a", "isotope": "25Mg", "quadrupole_coupling_size_MHz": 6.12, "highest_NQR_line_MHz": 1.7}, "Mg2": {"Vzz_1e21_V_per_m2": 1.21, "asymmetry": 0.03, "Vzz_axis": "towards a neighbouring Mg", "isotope": "25Mg", "quadrupole_coupling_size_MHz": 5.84, "highest_NQR_line_MHz": 1.75}, "Mg3": {"Vzz_1e21_V_per_m2": 0.52, "asymmetry": 0.33, "Vzz_axis": "along c", "isotope": "25Mg", "quadrupole_coupling_size_MHz": 2.48, "highest_NQR_line_MHz": 0.729}, "Rh1": {"Vzz_1e21_V_per_m2": 5.32, "asymmetry": 0.61}, "Rh2": {"Vzz_1e21_V_per_m2": -1.91, "asymmetry": 0.66}}}, "ground_state": {"method": "r²SCAN", "program": "dft", "energy_above_hull_meV_per_atom": 28, "magnetic_order": "none"}, "notes_on_the_results": {"notes": ["At Rh1 and Rh2, a coarser mesh of k-points may change the gradient by up to a quarter, or by 0.04 × 10²¹ V/m² where it is small.", "The remaining notes are on the crystal's structure and ground state.", "Another structure of this formula, one from Alexandria in space group I4/mmm, lies 5 meV per atom below the crystal."]}, "run_times": {"this_property": ["r²SCAN single point with electric field gradients, 2 runs (8 atoms): 18 s (1,584 k-points) and 29 s (3,380 k-points) on 16 vCPUs (Intel Xeon)."]}}